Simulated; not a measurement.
{"formula": "Mn5Rh", "space_group": "Amm2", "property": "orbital make-up of the electronic states", "method": {"name": "r²SCAN, with Löwdin's projections of the states", "program": "our DFT code", "known_error": "In our tests on 61 crystals, our DFT code and VASP agreed within 0.05 eV on a centre and 1 point on a share nine times in ten, but another choice of orbitals often changes a share by 10 to 60% of itself, and typically moves a centre by 0.1 eV, or by 0.3 for an early metal's d and 0.7 for a metal's p."}, "notes": ["Our DFT code projects the states on free atoms' orbitals, made orthogonal by Löwdin's method, and our own script averages over energy, so counts and shares are approximate.", "A shell's centre is the mean energy of the middle 80% of its filled states, over all its element's atoms, and its marks are the means around their 10% and 90% points. Its count includes its share of the bonds, so a formally empty shell has one too.", "Energies are from the Fermi level, and states are counted down to −12 eV. A shell may have gaps between its marks, so its centre is a mean and needn't be a level. Weight in a distant band can pull a mark far out, and the centre too.", "Densities of states are of both spins, and are converged to about 5%, except beside narrow peaks and in dips. Those at the Fermi level are averaged over about 0.1 eV, so beside a steep edge they take in its tail.", "The rest of the states lies in shells that aren't named, such as most elements' outer s, or in no orbital, as between the atoms. Most metals' empty p shells aren't projected on, so their neighbours' counts and shares take in part of that weight.", "The remaining notes are on the crystal's structure and ground state.", "r²SCAN can give a metal moments that are too large, or that the real one lacks, and can choose the wrong order.", "r²SCAN's large moments on Mn made several metals' volumes over 5% too large in our tests."], "caution": "The crystal's structure or ground state is in some doubt; see the notes after the results.", "structure": {"cell": {"a": 4.436, "b": 8.377, "c": 4.603}, "sites": [["Mn", "2a", 0, 0, 0], ["Mn", "4d", 0, 0.1661, 0.4726], ["Mn", "4e", 0.5, 0.1701, 0.86], ["Rh", "2b", 0.5, 0, 0.3638]], "relaxed_in": "r²SCAN", "starting_structure": "a guess, made by putting other elements into a known structure and scaling its cell"}, "values": {"filled_shells": {"Mn 3d": {"electrons_per_atom": 5.6, "centre_eV": -3.32, "lower_mark_eV": -4.7, "upper_mark_eV": -1.3}, "Rh 4d": {"electrons_per_atom": 8.5, "centre_eV": -2.82, "lower_mark_eV": -4.8, "upper_mark_eV": -1.2}}, "states_at_the_fermi_level_per_eV_per_atom": 0.63, "mean_states_per_eV_per_atom_in_ranges_from_the_fermi_level": {"−1.5 to 0 eV": 0.65, "−0.3 to 0 eV": 0.68, "0 to 0.3 eV": 0.66, "0 to 1.5 eV": 1.03}, "shares_at_the_fermi_level_percent": {"Mn 3d": 62, "Rh 4d": 9, "the rest": 29}, "states_at_the_fermi_level_per_eV_per_atom_of_its_element": {"Mn 3d": 0.47, "Rh 4d": 0.35}}, "ground_state": {"method": "r²SCAN", "program": "our DFT code", "energy_above_hull_meV_per_atom": 37, "magnetic_order": "antiferromagnetic"}, "notes_on_the_results": {"notes": ["Within 1.5 eV of the Fermi level the density of states, per eV and atom and averaged over about 0.1 eV, is highest (1.65) at +1.45 eV. Within 1.5 eV of the Fermi level it is lowest (0.49) at −1.00 eV.", "The remaining notes are on the crystal's structure and ground state.", "The crystal's relaxation began in space group P-62m with 6 atoms in the primitive cell, and didn't keep that symmetry.", "Another structure of this formula, one from Alexandria in space group Cmmm, lies 15 meV per atom below the crystal."]}, "run_times": {"this_property": ["Our DFT code, r²SCAN single point with density of states (12 atoms, 320 k-points, 1,680-point k-mesh for the density of states, spin-polarised): 2.5 min on 16 vCPUs (Intel Xeon)."]}}